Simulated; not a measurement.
{"formula": "MgAlF5", "space_group": "Immm", "property": "electric field gradients and quadrupole couplings", "method": {"name": "r²SCAN", "program": "dft", "known_error": "In our tests on 74 crystals, 83 quadrupole couplings of various elements lay typically 10% from the measured ones, and within 25% four times in five, though small ones can be far off."}, "notes": ["The gradients are for atoms at rest. Vzz is the tensor's principal value of largest size. A coupling is the size of eQVzz/h, for the isotope's tabulated quadrupole moment Q (Stone, IAEA, INDC(NDS)-0833, 2021). A site's number counts its element's sites in the structure's order.", "The remaining notes are on the crystal's structure and ground state.", "The gap of a halide in r²SCAN is typically 25 to 35% too narrow, by our tests."], "caution": "The crystal's structure or ground state is in some doubt; see the notes after the results.", "values": {"sites": {"Mg": {"Vzz_1e21_V_per_m2": -3.17, "asymmetry": 0.62, "isotope": "25Mg", "quadrupole_coupling_size_MHz": 15.3, "highest_NQR_line_MHz": 4.3}, "Al": {"Vzz_1e21_V_per_m2": -0.77, "asymmetry": 0.02, "Vzz_axis": "along c (towards a neighbouring F)", "isotope": "27Al", "quadrupole_coupling_size_MHz": 2.74, "highest_NQR_line_MHz": 0.823}, "F1": {"Vzz_1e21_V_per_m2": 11.1, "asymmetry": 0.29}, "F2": {"Vzz_1e21_V_per_m2": -7.18, "asymmetry": 0.49}, "F3": {"Vzz_1e21_V_per_m2": 9.58, "asymmetry": 0.1}}}, "structure": {"cell": {"a": 3.515, "b": 6.126, "c": 7.347}, "sites": [["Mg", "2a", 0, 0, 0], ["Al", "2c", 0.5, 0.5, 0], ["F", "2d", 0.5, 0, 0.5], ["F", "4h", 0, 0.2979, 0.5], ["F", "4i", 0, 0, 0.2575]], "relaxed_in": "r²SCAN", "starting_structure": "a calculated one, made by putting other elements into a structure from the Materials Project or the Crystallography Open Database and relaxing it with the learned potential PET-OMat"}, "ground_state": {"method": "r²SCAN", "program": "dft", "energy_above_hull_meV_per_atom": 46, "magnetic_order": "none"}, "notes_on_the_results": {"notes": ["By Löwdin's projections, Al's p orbital along the axis of Vzz holds 0.36 electrons, and the two across it 0.37 each on average. These counts move charge from anions to cations, so they compare only between sites with like neighbours, and to about 0.03 electron. In our tests an imbalance of under 0.2 electron followed the gradient poorly.", "The remaining notes are on the crystal's structure and ground state.", "Another structure of this formula, one built by analogy in space group C2/c, lies 9 meV per atom below the crystal."]}, "run_times": {"this_property": ["r²SCAN single point with electric field gradients (7 atoms, 540 k-points): 6 s on 4 vCPUs (AMD EPYC).", "r²SCAN single point (7 atoms, 540 k-points): 7 s on 4 vCPUs (AMD EPYC).", "Together these used 52 vCPU-seconds."]}}